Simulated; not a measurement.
{"material": "amorphous Ta₅₃Zr₂₆Ti₁₆Ge₅ oxide", "family": "optical oxide films and glasses", "design": {"base": "Ta", "second": "Zr", "second_percent": 26, "third": "Ge", "third_percent": 5, "fourth": "Ti", "fourth_percent": 16}, "nominal_atomic_percent": {"Ge": 1.53, "O": 69.37, "Ta": 16.23, "Ti": 4.9, "Zr": 7.96}, "method": "One cell of this glass, which learned potentials quenched from the melt and DFT then relaxed. One cell's values scatter about the glass's. Springs kept the hot anions from pairing. So fast a quench leaves more disorder than a real glass has, and the composition may really crystallise or unmix. VASP then calculated the cells in r²SCAN+rVV10 at one k-point, without spin. A cell counts as relaxed if no force is over 0.15 eV/Å. A learned potential proposes how the ions follow a strain or a field, and directions in which it slides are pinned. That can leave one cell's modulus a fifth too high. The moduli are Voigt's averages, an upper bound. Neighbours are counted within 1.32 times the cation's usual distance to its three nearest anions, and their means are over the cations. The mean bond length averages each kind of bond's median. The formation energy is from the elements' crystals and molecules, whose runs had their own cutoff and k-meshes, with no correction. The electrons' responses are plain r²SCAN's. The spectrum is of independent electrons on a finer mesh, with the empty bands raised by HSE06's shift. Tauc's line is fitted where α is 30,000 to 200,000 per cm, and no gap is given where it ends well below the cells' lowest transitions. The index is at 633 nm, from ε∞ in a finite field, with that spectrum's dispersion.", "check_against_measurements": {"summary": "Against measurements on dense films and bulk glasses of oxides and oxynitrides, this method's mean error, and its root-mean-square error in a change, were: density 1% low and 5% (45 cases); Young's modulus 18% low and 21% (29 cases); index 1% high and 3% (34 cases); dielectric constant κ 3% low and 37% (76 cases); Tauc gap 13% low and 23% (31 cases, and 1 with no value). Over amorphous materials of all sorts, they were 1% high and 2% for 50 bond lengths, and 1% high and 13% for 53 coordination numbers. No formation energy or thermal conductivity was compared.", "properties": {"density": {"bar": "met", "least_change_taken_as_resolved": "12%"}, "Young's modulus": {"bar": "missed, with an error in a change of 21% (23% among films), against a bar of 11% and 64% for predicting no change", "least_change_taken_as_resolved": "26%"}, "refractive index": {"bar": "missed, with an error in a change of 4.1% among films, against a bar of 3.5% and 19% for predicting no change", "least_change_taken_as_resolved": "7%"}, "dielectric constant κ": {"bar": "missed, with an error in a change of 37% (45% among films), against a bar of 15% and 90% for predicting no change", "least_change_taken_as_resolved": "57%"}, "Tauc gap": {"bar": "missed, with an error in a change of 23%, against a bar of 9% and 39% for predicting no change", "least_change_taken_as_resolved": "26%"}, "mean bond length": {"bar": "missed, with an error in a change of 2.7% among films, against a bar of 2% and 22% for predicting no change", "least_change_taken_as_resolved": "4%"}, "mean coordination number": {"bar": "missed, with an error in a change of 13% (15% among films), against a bar of 10% and 69% for predicting no change", "least_change_taken_as_resolved": "17%"}}}, "atoms_in_the_cell": {"Ge": 2, "O": 70, "Ta": 16, "Ti": 5, "Zr": 8}, "density_g_per_cm3": 6.782, "youngs_modulus_gpa": 120.585, "mean_coordination": 6.032, "mean_bond_length_angstrom": 2.006, "formation_energy_ev_per_atom": -3.171, "static_dielectric_constant": 23.368, "refractive_index": 2.195, "tauc_gap_ev": 4.632, "bulk_modulus_gpa": 109.023, "shear_modulus_gpa": 45.827, "electronic_dielectric_constant": 4.622, "hse06_gap_between_levels_at_gamma_ev": 4.625, "failures": [], "structure_from_the_learned_potential": {"cubic_cell_side_angstrom": 10.806, "positions_angstrom": {"Ge": [[9.609, 8.532, 9.756], [6.857, 3.947, 6.324]], "O": [[8.307, 4.075, 5.431], [10.459, 8.174, 8.22], [6.44, 5.946, 3.622], [4.988, 9.595, 2.428], [2.835, 4.755, 9.253], [10.226, 2.36, 5.844], [9.904, 5.621, 3.694], [7.362, 9.819, 6.966], [7.329, 0.683, 2.082], [2.476, 7.827, 8.444], [1.98, 2.323, 2.114], [9.401, 2.892, 3.134], [8.762, 10.151, 9.908], [4.112, 7.456, 3.829], [9.935, 1.417, 1.018], [10.773, 10.677, 6.906], [1.558, 6.403, 3.945], [2.529, 1.911, 10.048], [3.817, 2.328, 3.996], [1.623, 10.787, 1.037], [5.321, 3.971, 5.394], [7.708, 2.554, 10.546], [8.643, 5.998, 7.761], [4.792, 6.49, 8.797], [9.276, 7.481, 5.738], [3.189, 9.019, 6.204], [9.303, 9.963, 2.39], [10.39, 7.871, 2.816], [3.714, 9.679, 10.747], [5.511, 7.872, 5.905], [5.85, 3.919, 2.037], [2.502, 1.22, 5.794], [3.071, 4.707, 1.047], [1.164, 2.762, 7.947], [0.284, 8.864, 10.777], [0.722, 9.049, 4.676], [8.403, 0.711, 4.658], [2.788, 10.641, 3.433], [7.777, 7.427, 2.036], [6.503, 9.284, 0.205], [0.643, 3.625, 0.103], [6.364, 5.476, 10.609], [0.103, 4.909, 6.194], [6.629, 9.589, 4.265], [4.839, 6.516, 1.364], [8.814, 1.747, 8.284], [2.231, 8.493, 1.913], [0.677, 6.024, 1.316], [9.302, 7.109, 10.741], [0.007, 1.209, 9.586], [6.414, 0.726, 9.173], [3.626, 6.148, 6.321], [5.163, 9.019, 8.359], [1.027, 7.13, 6.36], [6.836, 3.803, 8.074], [0.37, 5.636, 9.115], [4.793, 3.515, 10.139], [4.509, 2.085, 7.921], [4.972, 0.284, 5.536], [8.492, 4.968, 1.535], [1.202, 3.461, 4.357], [0.248, 0.731, 3.536], [6.536, 5.795, 6.313], [2.751, 6.885, 10.73], [3.113, 3.587, 6.55], [7.868, 8.163, 8.794], [3.658, 5.006, 3.788], [1.778, 10.049, 8.802], [4.379, 1.323, 1.381], [6.472, 2.04, 6.127]], "Ta": [[4.454, 5.589, 10.412], [8.971, 1.012, 2.876], [1.875, 1.59, 4.076], [6.692, 9.653, 9.227], [6.288, 2.619, 9.375], [10.428, 6.25, 7.547], [4.432, 2.175, 5.889], [2.134, 8.846, 10.202], [2.911, 3.014, 8.547], [9.946, 3.904, 4.581], [6.688, 5.578, 1.7], [1.031, 1.764, 0.454], [4.084, 7.701, 7.444], [10.517, 1.59, 7.485], [9.606, 6.488, 1.7], [5.087, 6.02, 4.854]], "Ti": [[1.378, 5.211, 10.615], [0.003, 7.348, 4.594], [9.03, 1.205, 10.105], [3.621, 10.536, 1.582], [6.96, 0.145, 5.623]], "Zr": [[4.499, 9.37, 4.45], [7.602, 7.547, 6.79], [2.861, 6.603, 2.271], [0.656, 9.628, 2.652], [7.095, 9.418, 2.181], [4.015, 3.16, 2.121], [2.085, 5.092, 5.415], [1.291, 9.166, 7.002]]}}, "structure_relaxed_by_dft": {"cubic_cell_side_angstrom": 10.789, "positions_angstrom": {"Ge": [[9.566, 8.502, 9.747], [6.851, 3.952, 6.335]], "O": [[8.261, 4.118, 5.375], [10.433, 8.166, 8.202], [6.448, 5.946, 3.625], [4.993, 9.573, 2.433], [2.856, 4.715, 9.249], [10.135, 2.405, 5.878], [9.891, 5.631, 3.681], [7.34, 9.828, 6.99], [7.3, 0.694, 2.08], [2.451, 7.828, 8.421], [2.01, 2.294, 2.09], [9.391, 2.895, 3.109], [8.73, 10.131, 9.906], [4.103, 7.448, 3.831], [9.927, 1.377, 1.013], [10.725, 10.665, 6.856], [1.55, 6.4, 3.932], [2.521, 1.87, 10.002], [3.839, 2.33, 3.958], [1.641, 10.74, 0.997], [5.303, 3.976, 5.398], [7.729, 2.601, 10.546], [8.632, 6.001, 7.743], [4.782, 6.48, 8.781], [9.244, 7.489, 5.71], [3.182, 9.02, 6.192], [9.266, 9.939, 2.385], [10.377, 7.862, 2.798], [3.728, 9.631, 10.719], [5.491, 7.873, 5.907], [5.86, 3.917, 2.085], [2.534, 1.219, 5.772], [3.074, 4.711, 1.049], [1.133, 2.758, 7.917], [0.262, 8.838, 10.772], [0.721, 9.04, 4.652], [8.413, 0.708, 4.655], [2.796, 10.61, 3.411], [7.772, 7.392, 2.037], [6.491, 9.231, 0.236], [0.658, 3.609, 0.134], [6.374, 5.433, 10.587], [0.105, 4.932, 6.154], [6.638, 9.56, 4.28], [4.852, 6.511, 1.359], [8.735, 1.709, 8.276], [2.238, 8.476, 1.897], [0.69, 6.02, 1.317], [9.273, 7.067, 10.723], [10.758, 1.236, 9.563], [6.39, 0.735, 9.28], [3.603, 6.149, 6.306], [5.14, 9.017, 8.36], [1.01, 7.148, 6.336], [6.822, 3.82, 8.088], [0.388, 5.63, 9.109], [4.788, 3.495, 10.226], [4.533, 2.112, 7.912], [4.997, 0.294, 5.515], [8.489, 4.936, 1.543], [1.18, 3.427, 4.352], [0.258, 0.736, 3.497], [6.507, 5.799, 6.326], [2.746, 6.869, 10.705], [3.098, 3.571, 6.528], [7.844, 8.143, 8.79], [3.647, 5.004, 3.794], [1.757, 10.055, 8.789], [4.427, 1.291, 1.331], [6.486, 2.054, 6.123]], "Ta": [[4.455, 5.583, 10.396], [8.958, 1.021, 2.859], [1.903, 1.581, 4.035], [6.669, 9.639, 9.246], [6.272, 2.637, 9.398], [10.422, 6.249, 7.54], [4.443, 2.181, 5.858], [2.115, 8.838, 10.189], [2.89, 2.992, 8.506], [9.924, 3.903, 4.575], [6.693, 5.575, 1.699], [1.034, 1.738, 0.431], [4.073, 7.697, 7.436], [10.458, 1.577, 7.488], [9.601, 6.458, 1.704], [5.087, 6.016, 4.852]], "Ti": [[1.389, 5.199, 10.608], [10.773, 7.332, 4.581], [8.965, 1.211, 10.106], [3.648, 10.497, 1.559], [6.972, 0.155, 5.623]], "Zr": [[4.49, 9.357, 4.454], [7.583, 7.553, 6.782], [2.864, 6.587, 2.275], [0.658, 9.605, 2.636], [7.106, 9.394, 2.201], [4.05, 3.123, 2.048], [2.1, 5.076, 5.379], [1.281, 9.171, 6.977]]}}, "run_times": ["melt and quench on the learned potential PET-MAD-S 1.6 (with VASP's single points, to correct its pressure), 6 runs (98 to 101 atoms): 5,844 to 7,824 s each on 4 vCPUs (AMD EPYC).", "r²SCAN+rVV10 relaxation in VASP, 6 runs (98 to 101 atoms): 1,002 to 2,825 s each on 16 vCPUs (AMD EPYC).", "r²SCAN response to a field in VASP, 4 runs (98 to 101 atoms): 1,620 to 2,477 s each on 16 vCPUs (AMD EPYC, Intel Xeon).", "r²SCAN+rVV10 force constants in VASP, 4 runs (98 to 101 atoms): 1,260 to 1,845 s each on 16 vCPUs (AMD EPYC).", "r²SCAN+rVV10 elastic constants in VASP, 6 runs (98 to 101 atoms): 1,704 to 2,985 s each on 16 vCPUs (AMD EPYC, Intel Xeon).", "HSE06 levels in VASP, 4 runs (98 to 101 atoms): 235 to 697 s each on 16 vCPUs (AMD EPYC).", "r²SCAN optical spectrum in VASP, 4 runs (98 to 101 atoms): 918 to 1,301 s each on 16 vCPUs (AMD EPYC)."]}